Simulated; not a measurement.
{"formula": "Y3Cu6Sn5", "space_group": "Immm", "property": "optical response and colour of a metal", "method": {"name": "r²SCAN", "program": "dft", "known_error": "In our tests on 21 metals, its reflectance near 633 nm missed the measured one by 4 percentage points in the median, but by 19 to 28 in copper, TiN and AuAl₂, and in an earlier test by 38 in VN."}, "notes": ["The spectrum is that of independent particles, without local fields or spin–orbit coupling. The free electrons' damping isn't calculated, but taken as 0.1 eV. The transitions between bands are smeared by 0.1 eV, and their lifetimes, which would smooth peaks and dips, are left out.", "A reflectance is a flat surface's at normal incidence, and the colour is that of its mirror reflection in daylight. They and ε are means over polarisations. The film is free-standing and has that mean ε, and the sunlight is AM1.5G. The sphere is far smaller than the wavelength, and a value for a range is a mean over photon energy.", "r²SCAN puts the filled d bands of Cu too high, so any transitions from them begin too low, in a true metal by some tenths of an eV.", "The lowest plasmon is taken as the first energy at which ε₁ rises through zero with an ε₂ under 2, or under 5 if that zero is sharp. The strongest peak of energy loss can lie far higher. Over 8 eV ε₁ often grazes zero, so the plasmon can be many eV wide, and another zero could have counted. Its energy hasn't been tested against measurement.", "The remaining notes are on the crystal's structure and ground state.", "r²SCAN puts grey tin, the reference for Sn, about 0.1 eV per atom too far below white tin, the metal (against the real difference in Mehl et al., arXiv:2010.07168). So a metal's formation energy can be about 0.1 eV too high for each Sn atom, as our fit to measured intermetallics also finds, with a wide scatter. That changes its energy above the hull only where elemental Sn is a competing phase."], "values": {"unscreened_plasma_energy_of_free_electrons_eV": 3.31, "least_unscreened_plasma_energy_over_polarisations_eV": 2.56, "polarisation_of_plasmon_and_onset": "along a", "lowest_plasmon_eV": 13.96, "interband_onset_eV": null, "reflectance_percent": {"450 nm": 49, "550 nm": 52, "633 nm": 57, "650 nm": 57}, "permittivity_at_633_nm": {"ε1": 0.25, "ε2": 21}, "interband_ε2": {"0.5 eV": 33, "0.75 eV": 31, "1 eV": 39, "1.25 eV": 36, "1.5 eV": 26, "2 eV": 21, "3 eV": 16, "5 eV": 9.1}, "colour_CIELAB": {"L*": 78, "a*": 1, "b*": 4, "C*": 4}, "sunlight_absorbed_by_an_opaque_piece_percent": 44, "daylight_through_a_10_nm_film_percent": 24, "width_of_hyperbolic_range_eV": 0.0, "absorption_of_a_small_sphere_in_water_um2_per_um3": {"400 to 700 nm": 14, "700 to 1350 nm": 4.3}, "mean_interband_ε2_from_800_to_2500_nm": 33}, "structure": {"cell": {"a": 4.277, "b": 9.892, "c": 12.757}, "sites": [["Y", "2a", 0, 0, 0], ["Y", "4i", 0, 0, 0.3124], ["Cu", "4h", 0, 0.1945, 0.5], ["Cu", "8l", 0, 0.2868, 0.1267], ["Sn", "2d", 0.5, 0, 0.5], ["Sn", "8l", 0, 0.3523, 0.3358]], "relaxed_in": "r²SCAN", "starting_structure": "a calculated one from the Alexandria database"}, "ground_state": {"method": "r²SCAN", "program": "dft", "energy_above_hull_meV_per_atom": 20, "magnetic_order": "none"}, "notes_on_the_results": {"notes": ["The free electrons' plasma energy is 3.31 eV (3.8 along a, 3.4 along b and 2.6 along c). The plasmon is given for light polarised along a, where the crystal conducts best. That polarisation's ε₁ first rises through zero at 0.80 eV, but with an ε₂ of 23 that is too damped to count as a plasmon. The lowest zero that is sharp, or has little loss, is the plasmon at 13.96 eV.", "Up to 8 eV, the mean ε₂ of the transitions between bands has a local peak of 40 at 1.1 eV. For light polarised along a, the ε₂ of the transitions between bands is already over 1 at 0.3 eV, the lowest energy that is looked at, so no onset is given. A clear window, in which it stays under 1 just above the plasmon, is looked for only where the plasmon lies under 5 eV.", "At 633 nm, by axis, ε is 3.3 + 24i along a, −8.3 + 17i along b and 5.7 + 23i along c. Depending on the polarisation, it reflects 55% along a, 62% along b and 52% along c, a contrast of 10 points.", "The absorption of a small sphere of it in water has no strong, clear peak between 0.5 and 5 eV, but rises to 59 μm² per μm³ by 5 eV. The sphere's plasmon needs ε₁ near −3.5 and a small ε₂.", "From 1.15 eV to 2.76 eV, ε₁ is negative for one polarisation and positive for another, and that is the widest of several such stretches. But to count as hyperbolic it has to be larger in size than ε₂ in both, and no such range is 0.05 eV wide. Within that stretch it comes nearest at 1.62 eV, where ε is 10 + 21i along a, −14 + 29i along b and 6.6 + 23i along c."]}, "run_times": {"this_property": ["r²SCAN single point with independent-particle optics (14 atoms, 288 k-points, 144-point k-mesh for the optics, 203 bands, k·p interpolation between the k-points): 56 s on 16 vCPUs (AMD EPYC)."]}}